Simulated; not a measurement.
{"material": "amorphous SiO₂/largely crystalline HfO₂ with an oxide layer of 50% Mg and 50% Zr", "family": "dipole layers between amorphous silica and largely crystalline hafnia", "design": {"dopant": "Zr", "codopant": "Mg", "share": 50}, "added_cations_1e14_per_cm2": {"Mg": 3.63, "Zr": 3.63}, "method": "Learned potentials made this structure. NEP89 quenched the two films, and PET-MAD relaxed them, and then, with every mass set to 25 u, melted the middle of the stack at 5000 K, held it at 3200 K for 4.5 ps, cooled it to 1400 K in 9 ps and then to 100 K, and relaxed it. r²SCAN at 500 eV (PAW, Γ point, dipole correction) then relaxed it for up to 12 steps, towards 0.12 eV/Å. Atoms tagged 0 stayed where the potentials put them, and those tagged 2 moved as one body. The undoped stacks' and crystalline oxides' values were calculated beforehand in the DFT code, with the same PAW files. A threshold shift is the vacuum step of a blank, which is the same stack with a layer of HfO₂, less this stack's.", "check_against_measurements": "This method missed its check: for six elements, differences between mean shifts were 0.32 V off, where 0.25 was allowed and predicting no change gives 0.44. That supports a large change's direction, and not its size. The other quantities are unchecked. No measured shift was compared for Zr.", "limits": "There is no silicon channel, gate metal or fixed charge, and the layer was put at the interface by hand. The potentials have no explicit long-range electrostatics. PET-MAD's energies favour large dipoles more than r²SCAN's do, so it probably exaggerates differences between layers. The slab's free faces can set its gap. The melt's height is fixed by an assumed volume for each oxide, which the added thickness mostly repeats.", "note": "This is one small glass. Its step scatters from glass to glass by 0.6 to 1.2 V, depending on the layer, so only the mean of many is a prediction. A state's shares are as the DFT code divides it among the atoms, and another division would give other shares.", "zero_of_the_shifts": "The blank only adds HfO₂ to HfO₂, which should shift nothing, yet its vacuum step lies 0.26 ± 0.05 V from that of the stack with no layer, for an unknown cause. So the zero of these shifts is unsure by about that much, and those from the blank were mostly more negative than the measured ones. This layer's mean shift is negative from the blank and positive from the stack with no layer, so the calculation doesn't show which way it moves a threshold.", "threshold_shift_of_all_cells_V": {"mean": -0.186, "standard_error": 0.068, "cells": 127, "mean_from_the_stack_with_no_layer": 0.075}, "r2SCAN": {"vacuum_step_hafnia_less_silica_eV": -1.39, "slab_gap_eV": 4.025, "highest_filled_state_shares": {"O": 0.93, "Si": 0.0, "Hf": 0.06, "Zr": 0.0, "Mg": 0.01}, "lowest_empty_state_shares": {"O": 0.4, "Si": 0.0, "Hf": 0.59, "Zr": 0.01, "Mg": 0.0}, "threshold_shift_V": -0.11, "largest_force_left_eV_per_angstrom": 0.104, "dopants": {"Mg": {"effective_coordination_number": 4.23, "oxygen_bond_angstrom": 2.026, "share_of_its_oxygens_on_Si": 0.47, "share_of_its_oxygens_on_Hf": 0.53}, "Zr": {"effective_coordination_number": 5.01, "oxygen_bond_angstrom": 2.047, "share_of_its_oxygens_on_Si": 0.35, "share_of_its_oxygens_on_Hf": 0.53}}, "Si_O_Si_bridges": 42, "oxygens_on_one_Si": 12, "O_O_bonds": 0}, "structure_from_the_learned_potentials": {"cell_angstrom": [10.5, 10.5, 29.0], "elements": "O Si O O O O Si O O O Si O O O Si O O Si O Si O Si O O O Si O Si Si O Si Si O O O O Si O O O O O Si O O O O O Si Si Si Si O O O O O O O O Si O O Si Si Si O O Si O Si O O Hf O Hf Hf Hf Hf O Hf O Hf Hf O O Hf O Hf O Hf O Hf O O Hf O O O Hf O Hf O O O O O O O O O O Hf O O O O O O O O O O O Hf Hf Hf O Hf O O Hf O O O O Hf O Hf O Hf O O O O O Zr O Mg O O O Zr O Zr O O O O Zr Mg Mg Mg O", "tags": "01010000100110100100010101110100001000111101111011010101101111101001001111221122122112121211222211111221222112212122211112221221111212111222212111111111111111111111", "positions_angstrom": [[2.121, 7.28, 5.469], [6.391, 9.656, 9.932], [10.264, 1.556, 8.204], [6.112, 5.956, 11.341], [2.691, 8.242, 7.958], [8.355, 8.876, 7.023], [4.831, 10.38, 6.352], [0.05, 10.174, 6.243], [5.713, 1.542, 12.267], [6.27, 8.581, 8.591], [0.687, 0.964, 6.98], [2.709, 8.555, 10.981], [1.366, 2.484, 10.19], [10.127, 7.461, 5.84], [2.617, 0.681, 13.552], [0.096, 8.623, 8.256], [5.405, 4.219, 6.619], [5.009, 5.182, 10.408], [1.073, 3.748, 7.809], [0.381, 2.865, 8.963], [3.674, 9.359, 5.774], [8.94, 3.548, 11.101], [3.021, 3.514, 5.946], [7.641, 9.359, 10.991], [0.8, 4.905, 5.485], [1.88, 3.284, 17.242], [3.557, 6.706, 13.84], [3.948, 2.828, 15.316], [0.868, 6.426, 6.053], [5.265, 3.541, 10.564], [1.425, 3.586, 6.233], [3.498, 0.993, 8.575], [4.831, 1.484, 5.878], [4.603, 10.494, 7.945], [6.264, 0.809, 9.785], [6.742, 6.724, 6.862], [9.913, 8.779, 6.793], [4.023, 2.496, 8.177], [3.332, 0.546, 10.129], [10.046, 2.907, 12.159], [6.886, 9.334, 13.703], [8.449, 4.895, 11.824], [6.857, 8.356, 7.105], [3.574, 5.924, 10.86], [8.059, 3.876, 15.929], [9.706, 3.744, 9.686], [8.177, 7.291, 12.568], [1.055, 6.288, 7.671], [2.322, 6.989, 11.169], [7.309, 5.883, 12.414], [1.317, 7.613, 8.561], [7.98, 8.958, 12.548], [0.813, 2.128, 5.83], [9.445, 9.379, 13.144], [2.126, 0.716, 7.723], [3.603, 10.228, 12.68], [1.84, 4.173, 12.228], [6.137, 9.443, 6.109], [7.709, 2.587, 10.858], [1.244, 6.904, 9.982], [3.691, 9.787, 11.1], [3.032, 2.302, 16.603], [1.356, 6.911, 12.48], [5.452, 5.758, 7.232], [6.157, 2.12, 10.881], [3.242, 7.932, 6.441], [4.287, 6.706, 6.625], [5.142, 9.191, 10.846], [4.372, 2.923, 6.634], [5.309, 5.519, 8.839], [1.168, 2.834, 11.77], [6.822, 5.482, 13.894], [6.996, 7.238, 16.412], [6.575, 9.216, 15.9], [2.628, 3.306, 21.51], [4.378, 4.72, 21.996], [2.648, 5.647, 19.361], [9.725, 0.042, 18.502], [4.378, 9.968, 22.009], [6.132, 5.832, 21.716], [6.014, 3.582, 19.341], [9.626, 3.302, 21.514], [0.878, 4.718, 21.996], [2.683, 8.825, 19.078], [9.876, 5.593, 17.924], [2.627, 0.58, 21.713], [0.362, 7.238, 17.102], [4.376, 8.594, 23.481], [9.711, 3.912, 19.036], [7.874, 3.345, 23.469], [6.061, 7.072, 18.32], [7.916, 4.222, 19.865], [9.628, 2.052, 23.098], [2.627, 8.554, 21.526], [4.374, 3.348, 23.467], [0.879, 9.966, 22.009], [6.277, 4.986, 17.918], [9.79, 8.566, 18.29], [9.207, 2.144, 18.136], [6.316, 5.219, 15.816], [10.305, 5.345, 14.076], [7.88, 4.718, 21.999], [0.877, 6.152, 23.527], [7.92, 10.377, 19.778], [4.378, 0.909, 23.526], [6.125, 3.308, 21.512], [6.125, 8.556, 21.526], [0.888, 4.706, 19.958], [4.68, 6.249, 16.423], [0.878, 0.908, 23.528], [0.88, 3.347, 23.467], [10.032, 8.196, 15.462], [2.628, 7.299, 23.105], [4.387, 4.689, 19.907], [7.883, 6.152, 23.53], [9.628, 0.575, 21.718], [6.13, 0.58, 21.716], [8.373, 10.347, 16.671], [4.011, 7.258, 19.018], [4.274, 9.906, 20.012], [1.36, 7.221, 19.126], [9.629, 5.83, 21.712], [9.626, 8.552, 21.525], [4.378, 6.153, 23.525], [6.019, 0.237, 19.254], [7.876, 9.966, 22.011], [6.128, 2.056, 23.097], [6.32, 0.754, 15.468], [2.746, 1.385, 19.669], [4.639, 1.962, 19.69], [0.41, 0.23, 16.867], [2.629, 2.057, 23.095], [1.04, 10.283, 19.81], [2.626, 5.832, 21.711], [6.54, 1.916, 18.164], [3.807, 1.448, 14.403], [7.632, 1.837, 16.415], [7.878, 0.907, 23.531], [9.629, 7.298, 23.105], [0.878, 8.594, 23.481], [6.13, 7.301, 23.107], [2.188, 8.541, 17.067], [7.873, 8.592, 23.483], [4.642, 9.162, 15.407], [1.653, 10.403, 14.586], [0.626, 3.436, 16.231], [9.999, 10.213, 15.132], [5.98, 9.241, 17.907], [9.344, 7.383, 19.808], [2.505, 4.704, 17.658], [7.478, 7.103, 19.518], [9.165, 1.655, 14.883], [9.721, 3.666, 14.873], [3.089, 3.971, 14.658], [3.465, 7.502, 15.596], [1.699, 1.569, 12.62], [1.44, 2.537, 18.635], [5.428, 3.331, 15.689], [3.055, 0.189, 18.173], [2.004, 5.434, 13.836], [5.472, 0.344, 13.685], [10.098, 7.333, 13.518], [2.335, 0.044, 16.451], [1.624, 6.452, 15.658]]}, "structure_after_r2SCAN": {"cell_angstrom": [10.5, 10.5, 29.0], "elements": "O Si O O O O Si O O O Si O O O Si O O Si O Si O Si O O O Si O Si Si O Si Si O O O O Si O O O O O Si O O O O O Si Si Si Si O O O O O O O O Si O O Si Si Si O O Si O Si O O Hf O Hf Hf Hf Hf O Hf O Hf Hf O O Hf O Hf O Hf O Hf O O Hf O O O Hf O Hf O O O O O O O O O O Hf O O O O O O O O O O O Hf Hf Hf O Hf O O Hf O O O O Hf O Hf O Hf O O O O O Zr O Mg O O O Zr O Zr O O O O Zr Mg Mg Mg O", "tags": "01010000100110100100010101110100001000111101111011010101101111101001001111221122122112121211222211111221222112212122211112221221111212111222212111111111111111111111", "positions_angstrom": [[2.121, 7.28, 5.469], [6.512, 9.647, 9.903], [10.264, 1.556, 8.204], [6.235, 5.912, 11.262], [2.691, 8.242, 7.958], [8.355, 8.876, 7.023], [4.831, 10.38, 6.352], [0.05, 10.174, 6.243], [5.79, 1.451, 12.223], [6.27, 8.581, 8.591], [0.687, 0.964, 6.98], [2.878, 8.471, 10.849], [1.394, 2.402, 10.14], [10.127, 7.461, 5.84], [2.794, 0.59, 13.474], [0.096, 8.623, 8.256], [5.405, 4.219, 6.619], [5.096, 5.123, 10.393], [1.073, 3.748, 7.809], [0.381, 2.865, 8.963], [3.674, 9.359, 5.774], [9.032, 3.464, 11.139], [3.021, 3.514, 5.946], [7.815, 9.334, 10.887], [0.8, 4.905, 5.485], [2.112, 3.117, 17.085], [3.795, 6.589, 13.694], [4.182, 2.703, 15.187], [0.868, 6.426, 6.053], [5.398, 3.491, 10.535], [1.425, 3.586, 6.233], [3.498, 0.993, 8.575], [4.831, 1.484, 5.878], [4.603, 10.494, 7.945], [6.369, 0.791, 9.726], [6.742, 6.724, 6.862], [9.913, 8.779, 6.793], [4.023, 2.496, 8.177], [3.403, 0.516, 10.126], [10.172, 2.826, 12.178], [7.101, 9.222, 13.576], [8.554, 4.79, 11.869], [6.857, 8.356, 7.105], [3.652, 5.83, 10.849], [8.323, 3.691, 15.719], [9.75, 3.743, 9.72], [8.348, 7.213, 12.411], [1.055, 6.288, 7.671], [2.437, 6.935, 11.109], [7.423, 5.846, 12.34], [1.317, 7.613, 8.561], [8.192, 8.879, 12.422], [0.813, 2.128, 5.83], [9.659, 9.262, 13.021], [2.126, 0.716, 7.723], [3.724, 10.102, 12.612], [1.954, 4.098, 12.124], [6.137, 9.443, 6.109], [7.833, 2.47, 10.914], [1.294, 6.888, 9.976], [3.817, 9.726, 11.031], [3.299, 2.166, 16.488], [1.537, 6.864, 12.452], [5.452, 5.758, 7.232], [6.259, 2.058, 10.86], [3.242, 7.932, 6.441], [4.287, 6.706, 6.625], [5.302, 9.195, 10.86], [4.372, 2.923, 6.634], [5.309, 5.519, 8.839], [1.29, 2.744, 11.721], [6.925, 5.471, 13.807], [7.276, 7.08, 16.294], [6.844, 9.06, 15.773], [2.945, 3.041, 21.336], [4.695, 4.456, 21.822], [2.959, 5.459, 19.207], [10.018, -0.16, 18.375], [4.695, 9.703, 21.835], [6.45, 5.568, 21.541], [6.327, 3.384, 19.174], [9.944, 3.038, 21.34], [1.195, 4.453, 21.822], [3.0, 8.636, 18.912], [10.161, 5.428, 17.805], [2.945, 0.316, 21.539], [0.649, 7.053, 16.957], [4.694, 8.329, 23.307], [10.029, 3.704, 18.856], [8.191, 3.08, 23.294], [6.392, 6.918, 18.203], [8.236, 3.986, 19.695], [9.946, 1.787, 22.923], [2.944, 8.29, 21.352], [4.692, 3.084, 23.292], [1.196, 9.701, 21.835], [6.583, 4.825, 17.801], [10.085, 8.378, 18.142], [9.483, 1.938, 17.966], [6.578, 5.054, 15.715], [10.536, 5.235, 14.002], [8.197, 4.453, 21.825], [1.195, 5.888, 23.352], [8.211, 10.174, 19.62], [4.696, 0.644, 23.352], [6.442, 3.043, 21.338], [6.443, 8.291, 21.352], [1.195, 4.503, 19.796], [4.941, 6.069, 16.28], [1.196, 0.643, 23.353], [1.198, 3.082, 23.292], [10.314, 8.015, 15.32], [2.946, 7.034, 22.931], [4.678, 4.463, 19.74], [8.201, 5.887, 23.355], [9.945, 0.31, 21.544], [6.447, 0.316, 21.541], [8.653, 10.149, 16.525], [4.316, 7.06, 18.857], [4.595, 9.674, 19.844], [1.662, 7.035, 18.967], [9.946, 5.566, 21.537], [9.943, 8.287, 21.35], [4.695, 5.889, 23.351], [6.311, 0.064, 19.111], [8.194, 9.701, 21.837], [6.446, 1.791, 22.922], [6.594, 0.603, 15.362], [3.025, 1.21, 19.519], [4.922, 1.755, 19.543], [0.692, 0.046, 16.754], [2.946, 1.792, 22.921], [1.358, 10.068, 19.65], [2.944, 5.568, 21.536], [6.846, 1.732, 18.028], [4.014, 1.299, 14.319], [7.947, 1.663, 16.27], [8.196, 0.642, 23.357], [9.947, 7.034, 22.931], [1.196, 8.329, 23.307], [6.447, 7.036, 22.932], [2.474, 8.38, 16.914], [8.191, 8.328, 23.308], [4.916, 9.024, 15.269], [1.856, 10.271, 14.486], [0.878, 3.258, 16.05], [10.26, 10.041, 15.022], [6.272, 9.071, 17.767], [9.7, 7.129, 19.628], [2.75, 4.527, 17.513], [7.822, 6.911, 19.374], [9.444, 1.458, 14.745], [9.98, 3.483, 14.647], [3.317, 3.819, 14.491], [3.757, 7.355, 15.466], [1.86, 1.508, 12.581], [1.676, 2.35, 18.473], [5.658, 3.197, 15.554], [3.371, 0.022, 18.027], [2.244, 5.331, 13.736], [5.657, 0.181, 13.617], [10.28, 7.194, 13.41], [2.606, -0.127, 16.327], [1.936, 6.268, 15.562]]}, "run_times": ["melt and quench of 2 cells with the learned potential PET-MAD, 64 runs (164 atoms): 2,145 to 4,724 s each on 4 vCPUs (AMD EPYC, Intel Xeon).", "r²SCAN relaxation, 127 runs (164 atoms): 98 to 1,416 s each on 16 vCPUs (AMD EPYC, Intel Xeon).", "HSE06 single point, 4 runs (164 atoms): 370 to 740 s each on 16 vCPUs (AMD EPYC, Intel Xeon)."]}